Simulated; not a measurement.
{"property": "capture of carriers at a defect's level", "host": "zinc-blende GaP", "formula": "GaP", "space_group": "F-43m", "defect": "Rh on a site of Ga", "symbol": "Rh_Ga", "level": "(+1/0)", "series": ["Capture at the levels of Rh_Ga in zinc-blende GaP", "Capture at the (+1/0) level of Rh_Ga in zinc-blende GaP, alone and with a neighbouring defect", "Capture at the (+1/0) level of defects on a site of Ga in zinc-blende GaP", "Capture at the (+1/0) level of Rh on a cation's site, in several hosts"], "method": "Every value is calculated by DFT, and not measured, in our plane-wave PAW DFT code. Each is under its method's name: the screened hybrid HSE06; DD-r²SCAN, which is r²SCAN with a share of 1/ε∞ = 0.107 of unscreened exact exchange; the middle-range hybrid HISS; or plain r²SCAN, whose gap is too narrow. The cell has 216 sites, on r²SCAN's lattice, with one mean-value k-point and smooth cutoffs centred on 360 eV (HSE06 and HISS) and 450 eV (DD-r²SCAN and r²SCAN). Each charge's start came from a search of many sites, shapes and spins in r²SCAN and HSE06. HSE06 relaxed those starts. To find two states that a downhill path joins, one charge's structure is then given the other charge and relaxed. Each method relaxed both states at those spins, and followed each along the line through the minima, with closed shells kept unpolarised. Lower electronic states were searched for at both minima's structures, and not at the other points. The points take a looser SCF tolerance than the default, which moved a test's energy by under 0.2 meV. Where the carrier leaves its orbital on the defect, the difference of the two curves is extended as a straight line. Levels have Kumagai and Oba's correction (Phys. Rev. B 89, 195205), and count from that method's own band edges. The ions beyond the cell are added, as a second vibration that a point charge displaces, to the relaxation energies, Huang–Rhys factors, light, barriers and cross-sections. Cross-sections follow Alkauskas, Yan and Van de Walle (Phys. Rev. B 90, 075202), on each method's anharmonic curves. All take HSE06's electron–phonon coupling with the bands within 26 meV of the edge, uncorrected for the cell's charge, and a point charge's Sommerfeld factor at HSE06's harmonic mean mass. That analysis is by our own code. There is no spin–orbit coupling, dispersion term, vibrational entropy or narrowing of the gap by vibrations.", "lab_check": {"result": "This kind missed most of the marks that were set before it was compared with measurements. Only its levels passed. The figures are HSE06's, mostly for Si, Ge and GaN, and no gate oxide or silicon nitride was checked.", "levels": "Passed in HSE06 and DD-r²SCAN, and missed in the other two. 55 of 57 were found, and missed by 0.13 eV on average (10% of the gap), and by up to 0.67. DD-r²SCAN's missed by 0.13, HISS's by 0.18 and r²SCAN's by 0.28. Differences within a host missed by 0.14 eV, which is 90% of their mean size, though those over 0.2 eV had the right sign in 93% of pairs. The only three in oxides (Ga₂O₃ and ZnO) were all about 0.4 eV too shallow (34 to 71% of their depth). HSE06's gaps of GaN and AlN are 8% too narrow, and the other hybrids' 5 to 16% too wide. Oxides' gaps may be further off.", "relaxation_energies": "Missed. 20 were too large by 0.17 eV on average (53% of the measured mean), as an offset and not a factor, and the other hybrids' were larger still. In GaN about 0.07 eV of that comes from how the measured ones are defined. Changes within a host were good to 28%, and those over 0.1 eV had the right sign in 96% of pairs. Ten phonon energies were 37% too low, largely as they leave out the ions beyond the cell.", "light": "Missed. All 16 energies were too low, by 0.45 eV on average (17%; DD-r²SCAN's missed by 12% and HISS's by 11%) and by up to 1.3 in ZnO, though changes over 0.2 eV within a host all had the right sign. Ten widths in GaN were within 11% on average, but their order was unreliable.", "cross_sections": "Missed badly. 30 of 44 got a value. The 16 that release under three times their relaxation energy were off by a median factor of 10, and by up to 10⁵. The other 14 were off by a median factor of about 6,000, and by up to 10¹⁰ or more, nearly all too low, as were all 7 at attractive centres.", "barriers": "Missed. The cross-sections' own had a value for only 11, which missed by 0.02 eV on average, or as much as their size. Of the 16 classical barriers on the curves, 8 were under 0.1 eV, and the rest were 0.12 to 2.3 eV. So a high barrier or a small cross-section here doesn't show that the real capture is slow."}, "known_error": "A random sample, of 69 levels of 25 defects, was repeated in HSE06 in a cell about twice as large, at one k-point. In gaps over 2 eV the levels moved by 0.3% of the gap on average, the relaxation energies by 1.5% of their mean and the barriers by 5% of theirs. In narrower gaps those were 1.3%, 7% and 27%, the last mostly in a few cases. Cross-sections typically moved under twofold, but at worst by over 10⁵ (in Ge). By the later, fuller set of those repeats, about one in nine distances between the minima, and one in seven Huang–Rhys factors, moved by 10% or more. Searching 26 crossings in all coordinates changed their barriers by about 20% of their mean, and lowered 5 by over 0.1 eV. In a small cell, VASP's HSE06 repeated 172 sums of the two relaxation energies to 0.3% of their mean in the wider gaps, and to 0.5% in the narrower. In one more it ended in another electronic state, and was 55% higher. A barrier that rests on an extended curve is rough. Searching 47 defects again, with three times the random moves, found a state that was over 0.1 eV lower at 5 of their 154 stable charges (3%), all in oxides.", "definitions": "Q is the mass-weighted distance along the straight line from the higher charge's minimum (x = 0) to the lower's (x = 1). A charge's relaxation energy is its energy at the other's structure above its own minimum. Its phonon energy is from the cell's curvature along Q about that minimum, and its Huang–Rhys factor counts the phonons in its relaxation. A barrier on the curves is the least classical energy at which the two states meet, with the carrier at its band's edge. Tunnelling or a crossing off the line can make a real activation energy far lower, and a repulsive centre's field adds to it. Marcus's is (released − λ)²/4λ, for the mean relaxation energy λ, where the two are within twofold. A capture is inverted if it releases more than the final charge's relaxation energy. Light's energies are vertical ones, between the level and that band's edge. They're given where they lie in the gap and both charges keep the carrier on the defect, and don't show that it glows. A width is at half height, for a Gaussian. It takes one vibration along the line for all those in the cell, and so is narrower than they would give wherever soft and stiff ones both take part. A cross-section is for direct capture by many phonons alone, into one final structure, and is the coefficient over √(3kT/m), with the density-of-states mass. It leaves out capture through excited or hydrogen-like states, other vibrations, Auger capture and light, so a real one can be far larger. The carrier is taken to be in its band, though many oxides trap holes by themselves. A host's atom between the sites, with an empty site beside it, has sometimes just swung aside by about 1 Å, with its bonds whole. A small v is a vacancy.", "notes_with_values_in_HSE06_unless_they_name_another_method": ["Some of these results are doubtful; see the notes after them."], "band_gap_eV": {"HSE06": 2.26, "DD-r²SCAN": 2.35, "HISS": 2.54, "r²SCAN": 1.85}, "level_above_valence_band_eV": {"HSE06": 0.49, "DD-r²SCAN": 0.59, "HISS": 0.58, "r²SCAN": 0.41}, "distance_between_the_minima_u½Å": {"HSE06": 4.27, "DD-r²SCAN": 4.03, "HISS": 4.15, "r²SCAN": 3.85}, "longest_move_of_an_atom_Å": {"HSE06": 0.22, "DD-r²SCAN": 0.21, "HISS": 0.22, "r²SCAN": 0.2}, "part_of_each_relaxation_energy_from_ions_beyond_the_cell_eV": 0.02, "states": [{"charge": 1, "net_spin_μB": 1, "structure_in_HSE06": "One Rh lies on a 4-fold site of Ga, with 4 P at 2.27 to 2.32 Å.", "relaxation_energy_eV": {"HSE06": 0.26, "DD-r²SCAN": 0.26, "HISS": 0.29, "r²SCAN": 0.23}, "phonon_energy_meV": {"HSE06": 10, "DD-r²SCAN": 10, "HISS": 10, "r²SCAN": 10}, "Huang_Rhys_factor": {"HSE06": 26.0, "DD-r²SCAN": 24.0, "HISS": 26.0, "r²SCAN": 22.0}}, {"charge": 0, "net_spin_μB": 0, "structure_in_HSE06": "One Rh lies on a 4-fold site of Ga, with 4 P at 2.27 to 2.29 Å.", "relaxation_energy_eV": {"HSE06": 0.28, "DD-r²SCAN": 0.26, "HISS": 0.29, "r²SCAN": 0.24}, "phonon_energy_meV": {"HSE06": 14, "DD-r²SCAN": 15, "HISS": 15, "r²SCAN": 14}, "Huang_Rhys_factor": {"HSE06": 18.0, "DD-r²SCAN": 17.0, "HISS": 18.0, "r²SCAN": 16.0}}], "electron_capture": {"reaction": "Rh_Ga(+1) + e⁻ → Rh_Ga(0)", "centre": "attractive", "energy_released_eV": {"HSE06": 1.77, "DD-r²SCAN": 1.76, "HISS": 1.97, "r²SCAN": 1.43}, "barrier_on_the_curves_eV": {"HSE06": "not found, as the level stops moving", "DD-r²SCAN": "not found, as the level stops moving", "HISS": "not found, as the level stops moving", "r²SCAN": "not found, as the level stops moving"}, "Marcus's_barrier_eV": {"HSE06": 2.06, "DD-r²SCAN": 2.15, "HISS": 2.42, "r²SCAN": 1.52}, "emitted_light_eV": {"HSE06": 1.49, "DD-r²SCAN": 1.5, "HISS": 1.67, "r²SCAN": 1.2}, "absorbed_light_that_frees_the_carrier_eV": {"HSE06": 2.04, "DD-r²SCAN": 2.02, "HISS": 2.25, "r²SCAN": 1.67}, "no_cross_section": "The curves give none."}, "hole_capture": {"reaction": "Rh_Ga(0) + h⁺ → Rh_Ga(+1)", "centre": "neutral", "energy_released_eV": {"HSE06": 0.49, "DD-r²SCAN": 0.59, "HISS": 0.58, "r²SCAN": 0.41}, "barrier_rests_on_an_extended_curve_in": "HSE06, DD-r²SCAN and r²SCAN", "barrier_on_the_curves_eV": {"HSE06": 0.06, "HISS": 0.09, "r²SCAN": 0.04}, "Marcus's_barrier_eV": {"HSE06": 0.04, "DD-r²SCAN": 0.11, "HISS": 0.07, "r²SCAN": 0.03}, "emitted_light_eV": {"HSE06": 0.22, "DD-r²SCAN": 0.33, "HISS": 0.29, "r²SCAN": 0.18}, "its_width_at_0_K_eV": {"HSE06": 0.15, "DD-r²SCAN": 0.15, "HISS": 0.16, "r²SCAN": 0.14}, "absorbed_light_that_frees_the_carrier_eV": {"HSE06": 0.77, "DD-r²SCAN": 0.86, "HISS": 0.87, "r²SCAN": 0.65}, "direct_multiphonon_cross_section_at_300_K_cm²": {"HSE06": 2.3e-15, "DD-r²SCAN": 3.5e-16, "HISS": 1e-15, "r²SCAN": 3.3e-15}, "its_range_among_the_hybrids_in_decades": 0.8, "in_HSE06": {"coupling_eV_per_u½Å": 0.032, "coupling_taken_at": "Rh_Ga(0)", "Sommerfeld_factor_at_300_K": 1.0, "coefficient_at_300_K_cm³_per_s": 3.3e-08, "cross_section_cm²": {"150 K": 9.5e-16, "450 K": 3.1e-15}, "its_activation_energy_near_300_K_eV": 0.03}}, "agreement_between_methods": {"the_level_lies": {"in the gap's lower half": "HSE06, DD-r²SCAN, HISS and r²SCAN"}, "the_electron's_capture_is": {"inverted": "HSE06, DD-r²SCAN, HISS and r²SCAN"}, "the_hole's_capture_is": {"inverted": "HSE06, DD-r²SCAN, HISS and r²SCAN"}, "range_of_λ_among_the_hybrids_as_percent_of_its_mean": 11}, "atoms_in_HSE06": {"orbital_that_takes_the_carrier": "By Löwdin's projections at x = 0.5 and one k-point, which can make like atoms differ, it has 30% on Rh1 (mostly d), 22% on P4 (mostly p) and 12% on P2 (mostly p), and 5% on the half of the atoms that is furthest from the defect.", "bonds_and_near_distances_that_change_most_Å_from_+1_to_0": ["Ga2–P2 2.381 → 2.307", "Ga1–P4 2.378 → 2.306", "Ga2–P6 2.360 → 2.330", "P6–Ga3 2.368 → 2.341", "Ga1–P5 2.355 → 2.329", "P4–Rh1 2.315 → 2.290"], "columns": "atom | place at x = 0, in Å from the defect's middle | move to x = 1, in Å | moments at x = 0 and 1, in μB | Bader charges likewise", "nearest_atoms": ["Rh1 | 0.00 0.00 0.00 | 0.03 0.21 0.03 | 0.39 0.00 | -0.06 -0.05", "P1 | 1.36 -1.36 -1.21 | -0.09 0.09 0.02 | 0.04 0.00 | -0.61 -0.60", "P2 | 1.36 1.21 1.36 | 0.14 -0.05 0.14 | 0.04 0.00 | -0.61 -0.76", "P3 | -1.21 -1.36 1.36 | 0.03 0.09 -0.09 | 0.04 0.00 | -0.61 -0.60", "P4 | -1.34 1.33 -1.34 | -0.09 -0.14 -0.09 | 0.19 0.00 | -0.76 -0.80", "Ga1 | -2.71 -0.04 -2.71 | -0.09 -0.01 -0.09 | 0.01 0.00 | 0.96 0.96", "Ga2 | 2.77 -0.07 2.77 | 0.10 0.01 0.10 | 0.03 0.00 | 0.96 0.96", "P5 | -4.06 1.34 -4.06 | -0.06 0.01 -0.06 | 0.02 0.00 | -0.96 -0.97", "P6 | 4.12 1.32 4.12 | 0.07 0.02 0.07 | 0.01 0.00 | -0.96 -0.97", "Ga3 | 5.49 -0.04 5.49 | 0.04 0.00 0.04 | 0.00 0.00 | 0.97 0.97"]}, "curves_in_HSE06": {"columns": "x | Q in u½Å | the cell's energy in eV above its own minimum, of Rh_Ga(+1) | of Rh_Ga(0). Brackets mark a point that the curve leaves out, as one charge's electrons are changing their state there or before it, and a dash one that wasn't obtained.", "points": ["-2.52 | -10.77 | 2.558 | –", "-1.87 | -7.98 | 1.385 | –", "-1.29 | -5.51 | 0.612 | (0.852)", "-0.95 | -4.04 | 0.298 | (0.540)", "0.00 | 0.00 | 0.000 | (0.258)", "0.25 | 1.07 | 0.010 | 0.183", "0.50 | 2.13 | 0.044 | 0.095", "0.75 | 3.20 | 0.118 | 0.026", "1.00 | 4.27 | 0.241 | 0.000", "1.59 | 6.80 | (0.741) | 0.180", "2.06 | 8.80 | (1.269) | 0.620", "2.56 | 10.93 | – | 1.404", "3.09 | 13.21 | – | 2.589"]}, "host_crystal": {"primitive_cell_Å": ["2.7260 -2.7260 0.0000", "-2.7260 0.0000 -2.7260", "2.7260 2.7260 0.0000"], "supercell_matrix": [[-3, -6, -3], [-3, 0, 3], [-3, 0, -3]], "nearest_image_Å": 16.4, "means_over_directions_in_r²SCAN": {"optical_permittivity": 9.38, "static_permittivity": 11.4, "mean_longitudinal_optical_phonon_meV": 49}, "masses_of_one_band_and_valley_in_HSE06": {"electron": {"density_of_states": 0.38, "harmonic_mean": 0.3}, "hole": {"density_of_states": 0.66, "harmonic_mean": 0.23}}}, "notes_on_the_results": {"notes_with_values_in_HSE06_unless_they_name_another_method": ["In the search for starts Rh_Ga(0) had another spin within 0.1 eV, so its spin is undecided.", "At the other charge's structure Rh_Ga(0) has a lower electronic state than the one whose values are given: by 0.06 eV in HSE06 (net spin 2 μB), 0.11 eV in DD-r²SCAN (net spin 2 μB), 0.11 eV in HISS (net spin 2 μB) and 0.09 eV in r²SCAN (net spin 2 μB).", "In HSE06, DD-r²SCAN, HISS and r²SCAN the level stops moving along the line before it reaches the conduction band. An excited state, which an extended curve may follow, or other motions could still take it there, so this doesn't show that electrons are captured slowly.", "In HSE06, DD-r²SCAN, HISS and r²SCAN the curves leave out one or more points at or between the minima, from where the energy or slope breaks from their trend, so barriers beyond that are less sure.", "In this host bonds that should be equal can come out slightly unequal. "]}, "run_times": ["HSE06 relaxation and search for lower electronic states in our DFT code, 3 runs (216 atoms): 39 to 68 s each on one H100.", "HSE06 in our DFT code: both charges' relaxations, the points of both curves, and the searches for lower electronic states (216 atoms): 461 s on one H100.", "HSE06 relaxation of the perfect supercell, and band edges in the primitive cell, in our DFT code (216 atoms): 11 s on one H200.", "HSE06 electron–phonon couplings with the band edges in our DFT code (216 atoms): 326 s on one H100.", "DD-r²SCAN in our DFT code: both charges' relaxations, the points of both curves, and the searches for lower electronic states (216 atoms): 656 s on one H100.", "DD-r²SCAN relaxation of the perfect supercell, and band edges in the primitive cell, in our DFT code (216 atoms): 14 s on one H200.", "HISS in our DFT code: both charges' relaxations, the points of both curves, and the searches for lower electronic states (216 atoms): 513 s on one H100.", "HISS relaxation of the perfect supercell, and band edges in the primitive cell, in our DFT code (216 atoms): 25 s on one H200.", "r²SCAN in our DFT code: both charges' relaxations, the points of both curves, and the searches for lower electronic states (216 atoms): 3,457 s on 32 vCPUs (AMD EPYC 9755).", "r²SCAN relaxation of the perfect supercell, and band edges in the primitive cell, in our DFT code (216 atoms): 47 s on 32 vCPUs (Intel Xeon)."]}